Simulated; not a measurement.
{"formula": "Rb4LaCe3S8", "space_group": "R-3m", "property": "band gap", "method": {"name": "HSE06, without phonons or spin–orbit coupling", "program": "dft", "known_error": "We have no test on such magnets, and in our tests on 44 magnetic insulators of 3d metals HSE06 missed the measured gap by 0.7 eV on average."}, "notes": ["Whether the gap is direct is left open, since the calculated cell is nearly 4 copies of a smaller one, whose bands it folds together.", "The remaining notes are on the crystal's structure and ground state.", "r²SCAN leaves the 4f electron of trivalent Ce at the Fermi level, which can make an insulator a metal. A partly filled 4f shell has several states in r²SCAN, and a calculation can end in one that is up to 0.1 eV per atom above the lowest.", "r²SCAN+rVV10 can choose the wrong magnetic order, or give one to a crystal that really has none."], "caution": "The crystal's structure or ground state is in some doubt; see the notes after the results.", "values": {"band_gap_eV": 3.0, "gap_type": null, "least_direct_gap_eV": null}, "structure": {"cell": {"a": 8.512, "c": 22.786}, "sites": [["Rb", "3a", 0, 0, 0], ["Rb", "9e", 0.5, 0, 0], ["La", "3b", 0, 0, 0.5], ["Ce", "9d", 0.5, 0, 0.5], ["S", "6c", 0, 0, 0.233], ["S", "18h", 0.1654, 0.8346, 0.1]], "relaxed_in": "r²SCAN+rVV10", "starting_structure": "a calculated one from the Alexandria database"}, "ground_state": {"method": "r²SCAN+rVV10", "program": "dft", "energy_above_hull_meV_per_atom": 0, "band_gap_eV": 0.84, "magnetic_order": "ferromagnetic", "kind_of_order_is_decided_in_this_method": false}, "notes_on_the_results": {"notes": ["The remaining notes are on the crystal's structure and ground state.", "The magnetic order is undecided, since the lowest states are too close to rank with confidence."]}, "run_times": {"this_property": ["HSE06 single point with band energies (16 atoms, 16 k-points, bands at 2 k-points, spin-polarised): 5.4 min on 16 vCPUs (Intel Xeon)."]}}